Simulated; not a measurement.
{"formula": "MgHf2ZrN", "space_group": "P4/mmm", "property": "plasma frequency and Fermi velocity", "method": {"name": "r²SCAN", "program": "The DFT code and BoltzTraP2 26.3.1", "known_error": "In our tests on 28 metals, its plasma frequencies missed the measured ones by 13% in the median and were mostly too high, most of all in the magnets Fe and FeSn, at 1.7 and 2.6 times the measured."}, "notes": ["BoltzTraP2 interpolated the bands from 220 irreducible k-points. The sums over the Fermi surface are at 300 K, without spin–orbit coupling. The plasma frequency is Drude's, unscreened. All electrons are taken to have one mean free path λ, which isn't calculated. Correlations that make electrons heavier are left out."], "structure": {"cell": {"a": 4.426, "c": 4.581}, "sites": [["Mg", "1a", 0, 0, 0], ["Hf", "2e", 0, 0.5, 0.5], ["Zr", "1c", 0.5, 0.5, 0], ["N", "1d", 0.5, 0.5, 0.5]], "relaxed_in": "r²SCAN", "starting_structure": "a calculated one from the Alexandria database"}, "values": {"plasma_frequency_eV": 3.89, "rms_fermi_velocity_1e5_m_per_s": 4.22, "resistivity_times_mean_free_path_1e-16_ohm_m2": 14.5, "lowest_plasma_frequency_eV": 3.69, "highest_plasma_frequency_eV": 4.27, "resistivity_times_mean_free_path_along_best_axis_1e-16_ohm_m2": 12.2, "resistivity_times_mean_free_path_along_worst_axis_1e-16_ohm_m2": 16.0}, "ground_state": {"method": "r²SCAN", "program": "dft", "energy_above_hull_meV_per_atom": 100, "magnetic_order": "none"}, "notes_on_the_results": {"notes": ["The plasma frequency is 3.69 eV in the ab plane and 4.27 along c, with a root mean square of 3.89. On their own k-mesh, these sums have 0.58 states per eV and atom at the Fermi level.", "The resistivity times λ is 16.0 × 10⁻¹⁶ Ω m² in the ab plane and 12.2 along c, with a harmonic mean of 14.5."]}, "run_times": {"this_property": ["r²SCAN single point with band energies, 3 runs (5 atoms, 490 k-points): from 12 s (bands at 90 k-points) to 20 s (bands at 320 k-points) on 4 vCPUs (AMD EPYC), summing to 47 s.", "BoltzTraP2, band interpolation and Boltzmann transport, 2 runs (5 atoms, 3 bands): 3 s (90 irreducible k-points) and 4 s (220 irreducible k-points) on 4 vCPUs.", "Together these used 3.6 vCPU-minutes."]}}